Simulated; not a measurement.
{"formula": "Sr3CaCoO6", "space_group": "R-3c", "property": "dielectric response", "method": {"name": "r²SCAN+U (U = 2.3 eV on Co) finite displacements for the vibrations and the Born charges, by forces and Berry phases, and HSE06 perturbation theory for the electronic permittivity, at 0 K, in its magnetic order and averaged over that order's domains", "program": "dft", "known_error": "In our tests of this method on magnetic insulators in which HSE06 gave a value, most of them with a U, the electronic permittivity was typically 5% from the measured one (12 crystals, whose mean errors reached 10%), and the static one typically 7% (15, many measured at room temperature, whose mean errors reached 21%)."}, "notes": ["Perturbation theory here doesn't take r²SCAN with spin, so the electronic permittivity is HSE06's, on the same structure.", "The indices and the reflectance, at normal incidence, hold well below the gap and above the vibrations, and the polarisability is by Clausius and Mossotti's relation. A single permittivity is a mean over directions, and the single index and the reflectance follow from the mean electronic permittivity. The principal indices are listed lowest first, and the birefringence is their spread.", "Tensors have x along a and y in the plane of a and b, and a Born tensor is that of the atom at its site's listed position, with a row for each direction of the field.", "The listed frequencies are harmonic, at Γ and transverse, with each degenerate set given once. Stability away from Γ wasn't calculated.", "The remaining notes are on the crystal's structure and ground state.", "In our tests on oxides, the gap in r²SCAN with a U missed measured ones by 0.5 eV on average, and was about as often too wide as too narrow.", "r²SCAN+U can choose the wrong magnetic order, or give one to a crystal that really has none."], "caution": "The crystal's structure or ground state is in some doubt; see the notes after the results.", "structure": {"cell": {"a": 9.596, "c": 11.311}, "sites": [["Sr", "18e", 0.3661, 0, 0.25], ["Ca", "6a", 0, 0, 0.25], ["Co", "6b", 0, 0, 0], ["O", "36f", 0.0219, 0.1734, 0.3991]], "relaxed_in": "r²SCAN+U (U = 2.3 eV on Co)", "starting_structure": "a guess, made by putting other elements into another crystal's structure, and relaxing or resizing it with learned potentials"}, "values": {"static_permittivity": 13.5, "electronic_permittivity": 4.34, "ionic_permittivity": 9.14, "refractive_index": 2.08, "principal_refractive_indices": [2.066, 2.066, 2.119], "birefringence": 0.053, "reflectance_below_the_gap": 0.124, "electronic_polarisability_Å3_per_formula_unit": 18.9, "static_permittivity_tensor": [[13.5, 0, 0], [0, 13.5, 0], [0, 0, 13.4]], "electronic_permittivity_tensor": [[4.27, 0, 0], [0, 4.27, 0], [0, 0, 4.49]], "born_charges_e": [{"site": "Sr", "mean": 2.61, "tensor": [[2.54, 0, 0], [0, 2.98, 0.55], [0, 0.45, 2.3]]}, {"site": "Ca", "mean": 2.23, "tensor": [[1.43, 0, 0], [0, 1.43, 0], [0, 0, 3.85]]}, {"site": "Co", "mean": 2.62, "tensor": [[2.55, 0, 0], [0, 2.55, 0], [0, 0, 2.77]]}, {"site": "O", "mean": -2.11, "tensor": [[-1.73, 0.44, -0.3], [0.3, -2.35, 0.64], [-0.3, 0.63, -2.25]]}], "infrared_active_frequencies_cm-1": [121, 132, 163, 164, 198, 208, 244, 281, 322, 375, 381, 390, 418, 442, 461, 461, 505], "permittivity_that_each_adds": [0.16, 0.02, 0.23, 0.72, 2.73, 1.46, 0.17, 0.06, 1.62, 0.08, 0.07, 0.01, 0.29, 0.41, 0.89, 0.15, 0.09], "other_optical_frequencies_cm-1": [116, 121, 124, 126, 166, 169, 179, 210, 217, 237, 244, 288, 299, 314, 330, 372, 390, 431, 461, 464, 472, 491, 529, 530, 551], "highest_polar_longitudinal_frequency_cm-1": 592}, "ground_state": {"method": "r²SCAN+U", "program": "dft", "energy_above_hull_meV_per_atom": 0, "magnetic_order": "ferromagnetic", "kind_of_order_is_decided_in_this_method": false}, "notes_on_the_results": {"notes": ["Of the 9.14 that the ions add to the mean permittivity, 2.73 comes from the vibration at 198 cm⁻¹ (kinetic energy 43% O, 34% Co and 20% Sr), 1.62 from that at 322 cm⁻¹ (52% Ca and 45% O) and 1.46 from that at 208 cm⁻¹ (38% Sr, 37% O and 20% Co). The lowest vibration that adds 0.1 or more is at 121 cm⁻¹ (97% Sr), and adds 0.16. The polar vibrations' mean frequency, weighted by what each adds and taken over inverse squares, is 226 cm⁻¹.", "The lowest optical vibration's kinetic energy is 99% Sr, and the highest one's 100% O.", "The structure's symmetry forbids piezoelectricity.", "For comparison, the crystal was relaxed again and calculated wholly in PBEsol, with a U of 3.32 eV on Co. Its volume there is 2.3% smaller. Its gap on the k-mesh is then 1.11 eV. That gives a mean electronic permittivity of 5.17 and a static one of 14.9, with the lowest vibration at 115 cm⁻¹. That relaxation, and any run in PBEsol with phonons or Berry phases, count in this record's times, but not in its values.", "The remaining notes are on the crystal's structure and ground state.", "The magnetic order is undecided, since the lowest states are too close to rank with confidence.", "The gap depends on the order: in r²SCAN+U and on the same k-points, another state, with opposed spins and no net moment, has a gap that is 0.11 eV wider."]}, "run_times": {"this_property": ["r²SCAN+U finite-difference Γ-point phonons with their ground state (22 atoms, 48 k-points, spin-polarised): 20 min on 16 vCPUs (Intel Xeon).", "r²SCAN+U single point with Berry-phase polarisation, 34 runs (22 atoms, 5×5×5 k-mesh, spin-polarised): 17 s to 3.4 min each on 16 vCPUs, summing to 44 min.", "HSE06 single point (22 atoms, 16 k-points, spin-polarised): 18 min on 16 vCPUs (Intel Xeon).", "HSE06 DFPT permittivity and Born charges with their ground state (22 atoms, 16 k-points, further k-points of its own for the field's response, spin-polarised): 14 min on 32 vCPUs (Intel Xeon).", "PBEsol+U single point, 4 runs (22 atoms, spin-polarised): from 13 s (16 k-points, light settings) to 25 s (32 k-points) on 4 vCPUs (AMD EPYC), summing to 72 s.", "PBEsol+U search for the lowest filling of the orbitals, 2 runs (22 atoms, 12 k-points, spin-polarised, light settings): 12 s to 2.0 min each on 4 vCPUs (AMD EPYC).", "PBEsol+U relaxation, 2 runs (22 atoms, spin-polarised): 24 s (128 k-points, 2 steps) and 30 s (32 k-points, 7 steps) on 16 vCPUs (AMD EPYC).", "PBEsol+U single point with band energies, 2 runs (22 atoms, 128 k-points, spin-polarised): 22 s (bands at 26 k-points) and 33 s (bands at 89 k-points) on 16 vCPUs (AMD EPYC).", "PBEsol+U DFPT Γ-point phonons, permittivity and Born charges with their ground state (22 atoms, 80 k-points, 96-point k-mesh for the field's response in a reduced basis, spin-polarised): 68 min on 16 vCPUs (Intel Xeon).", "Together these used 48 vCPU-hours."]}}